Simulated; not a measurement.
{"material": "amorphous Al₂Ti₂O₇ on 4H-SiC", "family": "amorphous insulators on GaN and silicon carbide", "design": {"channel": "4H-SiC", "host": "Ti", "guest": "Al", "share": 0.5, "nitrogen": 0}, "what": "one periodic stack of amorphous Al₂Ti₂O₇ and 4H-SiC(0001), with two interfaces", "formula": "Al20Ti20C120H24O82Si120", "method": "Quenched from the melt with the learned potential PET-MAD, and partly relaxed in r²SCAN with the channel's inner planes held. The barriers use this stack's line-up, HSE06 edges for the channel, and dielectric-dependent PBE0 edges for the vibrating glass. The channel is two mirrored halves, whose backs are capped with hydrogen and face each other across a gap.", "check_against_measurements": {"summary": "Barriers for holes were compared with 18 photoemission values from three groups, mostly of simple oxides on GaN. A change of insulator within one group's values was 0.63 eV off, against 1.03 eV for predicting no change, but among the metal oxides alone it was hardly better than predicting no change. Barriers for electrons failed the same check (1.6 eV off, no better than no change), and oxynitrides, the interface's own dipole and the other properties are unchecked.", "properties": {"barrier for holes": {"bar": "missed, with an error in a change of 0.63 eV, where 0.5 was allowed and predicting no change gives 1.03", "least_change_taken_as_resolved": "0.65 eV"}}, "failed": {"barrier for electrons": "an error in a change of 1.63 eV, against a bar of 0.50 and 1.60 for predicting no change"}}, "known_limit": "Against 12 measured cases on GaN and SiC, ten of this method's conduction edges were within about 0.8 eV, as often high as low. MgO's was about 3 eV too low, and that of an oxide of Al and Ti 1.5 eV too high. So a change in the barrier for electrons between insulators was no better than predicting none.", "caveats": ["By our own rule, a cell is partly crystallised if its cations' strongest Bragg peak is over half a perfect crystal's. Glassy ones have 0.15 to 0.4 of it, and some lie between.", "The hybrid's gaps of these glasses can miss those of real films by about 2 eV either way. Silica's is 9.9 eV against a measured 8.9 (Afanas'ev and Stesmans, 2000), and MgO's barriers on GaN are 2.3 eV for holes and 0.1 for electrons, against a measured 1.2 and 2.8 (Supardan and colleagues, 2019)."], "why_null": "On GaN, this method put the conduction edge about 3 eV too low for MgO, and 1.5 eV too high for an oxide of Al and Ti, so it gives no barrier for electrons for insulators like those.", "against_photoemission": "This very pair wasn't compared. In the check's Al₂O₃ on 4H-SiC, the insulator's conduction edge over the channel's valence edge is 0.82 eV below one group's measured value, and the barrier for holes is 0.71 eV above one group's measured value. In the check's Al₂Hf₂O₇ on 4H-SiC, the insulator's conduction edge over the channel's valence edge is 0.24 eV below one group's measured value, and the barrier for holes is 1.01 eV above one group's measured value. This design may miss by another amount.", "quench_ps": 13.8, "partly_crystallised": false, "strongest_bragg_peak_of_the_cations": 0.345, "barriers_ev": {"electrons": null, "holes": 2.189}, "r2scan_gap_at_one_k_point_ev": 1.643, "largest_force_left_ev_angstrom": 0.057, "structure_from_learned_potential": {"lattice_angstrom": [[9.228, 5.328, 0.0], [-9.228, 5.328, 0.0], [0.0, 0.0, 44.98]], "sites_fractional": [["Si", 0.0, 0.503, 0.6101], ["Si", 0.164, 0.84, 0.6122], ["Si", 0.9994, 0.0037, 0.6095], ["Si", 0.1669, 0.335, 0.6081], ["Si", 0.3323, 0.6701, 0.6091], ["Si", 0.3284, 0.1672, 0.6095], ["Si", 0.4933, 0.5002, 0.6099], ["Si", 0.6636, 0.8345, 0.6081], ["Si", 0.5022, 0.0049, 0.6091], ["Si", 0.6656, 0.3393, 0.6097], ["Si", 0.8274, 0.6661, 0.6092], ["Si", 0.8323, 0.1685, 0.6087], ["C", 0.166, 0.6722, 0.5968], ["C", 0.3332, 0.0026, 0.5964], ["C", 0.1648, 0.1676, 0.5942], ["C", 0.3311, 0.5027, 0.595], ["C", 0.4984, 0.8364, 0.5948], ["C", 0.4967, 0.335, 0.5961], ["C", 0.661, 0.6658, 0.5953], ["C", 0.8317, 0.0011, 0.5953], ["C", 0.6677, 0.1727, 0.5956], ["C", 0.8328, 0.5023, 0.5955], ["C", 0.9958, 0.8344, 0.5964], ["C", 0.9995, 0.335, 0.5955], ["Si", 0.1665, 0.6682, 0.5541], ["Si", 0.333, 0.0002, 0.5539], ["Si", 0.1663, 0.1665, 0.5529], ["Si", 0.3331, 0.5004, 0.5531], ["Si", 0.4994, 0.8338, 0.5531], ["Si", 0.4993, 0.3336, 0.5537], ["Si", 0.6654, 0.6661, 0.5533], ["Si", 0.8333, 0.0001, 0.5533], ["Si", 0.6669, 0.1681, 0.5534], ["Si", 0.8334, 0.5004, 0.5535], ["Si", 0.9994, 0.8334, 0.5539], ["Si", 0.9998, 0.3336, 0.5534], ["C", 0.1667, 0.5, 0.5394], ["C", 0.3333, 0.8333, 0.5394], ["C", 0.1667, 1.0, 0.5394], ["C", 0.3333, 0.3333, 0.5394], ["C", 0.5, 0.6667, 0.5394], ["C", 0.5, 0.1667, 0.5394], ["C", 0.6667, 0.5, 0.5394], ["C", 0.8333, 0.8333, 0.5394], ["C", 0.6667, 1.0, 0.5394], ["C", 0.8333, 0.3333, 0.5394], ["C", 0.0, 0.6667, 0.5394], ["C", 0.0, 0.1667, 0.5394], ["Si", 0.1667, 0.5, 0.4973], ["Si", 0.3333, 0.8333, 0.4973], ["Si", 0.1667, 1.0, 0.4973], ["Si", 0.3333, 0.3333, 0.4973], ["Si", 0.5, 0.6667, 0.4973], ["Si", 0.5, 0.1667, 0.4973], ["Si", 0.6667, 0.5, 0.4973], ["Si", 0.8333, 0.8333, 0.4973], ["Si", 0.6667, 1.0, 0.4973], ["Si", 0.8333, 0.3333, 0.4973], ["Si", 0.0, 0.6667, 0.4973], ["Si", 0.0, 0.1667, 0.4973], ["C", 0.1667, 0.6667, 0.4833], ["C", 0.3333, 0.0, 0.4833], ["C", 0.1667, 0.1667, 0.4833], ["C", 0.3333, 0.5, 0.4833], ["C", 0.5, 0.8333, 0.4833], ["C", 0.5, 0.3333, 0.4833], ["C", 0.6667, 0.6667, 0.4833], ["C", 0.8333, 0.0, 0.4833], ["C", 0.6667, 0.1667, 0.4833], ["C", 0.8333, 0.5, 0.4833], ["C", 0.0, 0.8333, 0.4833], ["C", 0.0, 0.3333, 0.4833], ["Si", 0.1667, 0.6667, 0.4413], ["Si", 0.3333, 0.0, 0.4413], ["Si", 0.1667, 0.1667, 0.4413], ["Si", 0.3333, 0.5, 0.4413], ["Si", 0.5, 0.8333, 0.4413], ["Si", 0.5, 0.3333, 0.4413], ["Si", 0.6667, 0.6667, 0.4413], ["Si", 0.8333, 0.0, 0.4413], ["Si", 0.6667, 0.1667, 0.4413], ["Si", 0.8333, 0.5, 0.4413], ["Si", 0.0, 0.8333, 0.4413], ["Si", 0.0, 0.3333, 0.4413], ["C", 1.0, 0.5, 0.4275], ["C", 0.1667, 0.8333, 0.4275], ["C", 0.0, 0.0, 0.4275], ["C", 0.1667, 0.3333, 0.4275], ["C", 0.3333, 0.6667, 0.4275], ["C", 0.3333, 0.1667, 0.4275], ["C", 0.5, 0.5, 0.4275], ["C", 0.6667, 0.8333, 0.4275], ["C", 0.5, 1.0, 0.4275], ["C", 0.6667, 0.3333, 0.4275], ["C", 0.8333, 0.6667, 0.4275], ["C", 0.8333, 0.1667, 0.4275], ["Si", 1.0, 0.5, 0.3853], ["Si", 0.1667, 0.8333, 0.3853], ["Si", 0.0, 0.0, 0.3853], ["Si", 0.1667, 0.3333, 0.3853], ["Si", 0.3333, 0.6667, 0.3853], ["Si", 0.3333, 0.1667, 0.3853], ["Si", 0.5, 0.5, 0.3853], ["Si", 0.6667, 0.8333, 0.3853], ["Si", 0.5, 1.0, 0.3853], ["Si", 0.6667, 0.3333, 0.3853], ["Si", 0.8333, 0.6667, 0.3853], ["Si", 0.8333, 0.1667, 0.3853], ["C", 0.1667, 0.6667, 0.3713], ["C", 0.3333, 0.0, 0.3713], ["C", 0.1667, 0.1667, 0.3713], ["C", 0.3333, 0.5, 0.3713], ["C", 0.5, 0.8333, 0.3713], ["C", 0.5, 0.3333, 0.3713], ["C", 0.6667, 0.6667, 0.3713], ["C", 0.8333, 0.0, 0.3713], ["C", 0.6667, 0.1667, 0.3713], ["C", 0.8333, 0.5, 0.3713], ["C", 0.0, 0.8333, 0.3713], ["C", 0.0, 0.3333, 0.3713], ["H", 0.1667, 0.6667, 0.3475], ["H", 0.3333, 0.0, 0.3475], ["H", 0.1667, 0.1667, 0.3475], ["H", 0.3333, 0.5, 0.3475], ["H", 0.5, 0.8333, 0.3475], ["H", 0.5, 0.3333, 0.3475], ["H", 0.6667, 0.6667, 0.3475], ["H", 0.8333, 0.0, 0.3475], ["H", 0.6667, 0.1667, 0.3475], ["H", 0.8333, 0.5, 0.3475], ["H", 0.0, 0.8333, 0.3475], ["H", 0.0, 0.3333, 0.3475], ["Si", 0.001, 0.5036, 0.9999], ["Si", 0.1652, 0.8337, 0.9999], ["Si", 0.0028, 0.0023, 0.9998], ["Si", 0.1724, 0.3411, 0.9997], ["Si", 0.332, 0.6696, 0.0002], ["Si", 0.3333, 0.1698, 0.0007], ["Si", 0.5031, 0.5079, 0.9991], ["Si", 0.6719, 0.837, 0.9991], ["Si", 0.5033, 0.0064, 0.0], ["Si", 0.6708, 0.3364, 0.0004], ["Si", 0.8341, 0.6679, 0.0006], ["Si", 0.8334, 0.163, 0.9983], ["C", 0.1667, 0.6692, 0.0146], ["C", 0.3332, 0.0015, 0.0135], ["C", 0.1672, 0.1704, 0.0138], ["C", 0.3371, 0.5056, 0.0144], ["C", 0.5027, 0.837, 0.0126], ["C", 0.5021, 0.3378, 0.0129], ["C", 0.6689, 0.6698, 0.0141], ["C", 0.8363, 0.0012, 0.0142], ["C", 0.6704, 0.1696, 0.0141], ["C", 0.8349, 0.5025, 0.0145], ["C", 0.0009, 0.8355, 0.014], ["C", 0.0003, 0.3344, 0.0124], ["Si", 0.1665, 0.667, 0.0561], ["Si", 0.3332, 1.0, 0.0558], ["Si", 0.1663, 0.1673, 0.0559], ["Si", 0.3342, 0.5011, 0.056], ["Si", 0.5007, 0.834, 0.0553], ["Si", 0.5004, 0.3344, 0.0556], ["Si", 0.6669, 0.6672, 0.0559], ["Si", 0.8338, 0.0002, 0.0558], ["Si", 0.6677, 0.1672, 0.0559], ["Si", 0.8337, 0.5003, 0.0561], ["Si", 1.0, 0.8336, 0.056], ["Si", 0.9998, 0.3333, 0.0552], ["C", 0.1667, 0.5, 0.0699], ["C", 0.3333, 0.8333, 0.0699], ["C", 0.1667, 1.0, 0.0699], ["C", 0.3333, 0.3333, 0.0699], ["C", 0.5, 0.6667, 0.0699], ["C", 0.5, 0.1667, 0.0699], ["C", 0.6667, 0.5, 0.0699], ["C", 0.8333, 0.8333, 0.0699], ["C", 0.6667, 1.0, 0.0699], ["C", 0.8333, 0.3333, 0.0699], ["C", 0.0, 0.6667, 0.0699], ["C", 0.0, 0.1667, 0.0699], ["Si", 0.1667, 0.5, 0.112], ["Si", 0.3333, 0.8333, 0.112], ["Si", 0.1667, 1.0, 0.112], ["Si", 0.3333, 0.3333, 0.112], ["Si", 0.5, 0.6667, 0.112], ["Si", 0.5, 0.1667, 0.112], ["Si", 0.6667, 0.5, 0.112], ["Si", 0.8333, 0.8333, 0.112], ["Si", 0.6667, 1.0, 0.112], ["Si", 0.8333, 0.3333, 0.112], ["Si", 0.0, 0.6667, 0.112], ["Si", 0.0, 0.1667, 0.112], ["C", 0.1667, 0.6667, 0.126], ["C", 0.3333, 0.0, 0.126], ["C", 0.1667, 0.1667, 0.126], ["C", 0.3333, 0.5, 0.126], ["C", 0.5, 0.8333, 0.126], ["C", 0.5, 0.3333, 0.126], ["C", 0.6667, 0.6667, 0.126], ["C", 0.8333, 0.0, 0.126], ["C", 0.6667, 0.1667, 0.126], ["C", 0.8333, 0.5, 0.126], ["C", 0.0, 0.8333, 0.126], ["C", 0.0, 0.3333, 0.126], ["Si", 0.1667, 0.6667, 0.1679], ["Si", 0.3333, 0.0, 0.1679], ["Si", 0.1667, 0.1667, 0.1679], ["Si", 0.3333, 0.5, 0.1679], ["Si", 0.5, 0.8333, 0.1679], ["Si", 0.5, 0.3333, 0.1679], ["Si", 0.6667, 0.6667, 0.1679], ["Si", 0.8333, 0.0, 0.1679], ["Si", 0.6667, 0.1667, 0.1679], ["Si", 0.8333, 0.5, 0.1679], ["Si", 0.0, 0.8333, 0.1679], ["Si", 0.0, 0.3333, 0.1679], ["C", 1.0, 0.5, 0.1818], ["C", 0.1667, 0.8333, 0.1818], ["C", 0.0, 0.0, 0.1818], ["C", 0.1667, 0.3333, 0.1818], ["C", 0.3333, 0.6667, 0.1818], ["C", 0.3333, 0.1667, 0.1818], ["C", 0.5, 0.5, 0.1818], ["C", 0.6667, 0.8333, 0.1818], ["C", 0.5, 1.0, 0.1818], ["C", 0.6667, 0.3333, 0.1818], ["C", 0.8333, 0.6667, 0.1818], ["C", 0.8333, 0.1667, 0.1818], ["Si", 1.0, 0.5, 0.2239], ["Si", 0.1667, 0.8333, 0.2239], ["Si", 0.0, 0.0, 0.2239], ["Si", 0.1667, 0.3333, 0.2239], ["Si", 0.3333, 0.6667, 0.2239], ["Si", 0.3333, 0.1667, 0.2239], ["Si", 0.5, 0.5, 0.2239], ["Si", 0.6667, 0.8333, 0.2239], ["Si", 0.5, 1.0, 0.2239], ["Si", 0.6667, 0.3333, 0.2239], ["Si", 0.8333, 0.6667, 0.2239], ["Si", 0.8333, 0.1667, 0.2239], ["C", 0.1667, 0.6667, 0.2379], ["C", 0.3333, 0.0, 0.2379], ["C", 0.1667, 0.1667, 0.2379], ["C", 0.3333, 0.5, 0.2379], ["C", 0.5, 0.8333, 0.2379], ["C", 0.5, 0.3333, 0.2379], ["C", 0.6667, 0.6667, 0.2379], ["C", 0.8333, 0.0, 0.2379], ["C", 0.6667, 0.1667, 0.2379], ["C", 0.8333, 0.5, 0.2379], ["C", 0.0, 0.8333, 0.2379], ["C", 0.0, 0.3333, 0.2379], ["H", 0.1667, 0.6667, 0.2617], ["H", 0.3333, 0.0, 0.2617], ["H", 0.1667, 0.1667, 0.2617], ["H", 0.3333, 0.5, 0.2617], ["H", 0.5, 0.8333, 0.2617], ["H", 0.5, 0.3333, 0.2617], ["H", 0.6667, 0.6667, 0.2617], ["H", 0.8333, 0.0, 0.2617], ["H", 0.6667, 0.1667, 0.2617], ["H", 0.8333, 0.5, 0.2617], ["H", 0.0, 0.8333, 0.2617], ["H", 0.0, 0.3333, 0.2617], ["Ti", 0.1861, 0.7437, 0.7778], ["O", 0.6434, 0.6682, 0.6937], ["O", 0.1901, 0.5414, 0.9171], ["O", 0.5922, 0.1734, 0.8127], ["Ti", 0.6593, 0.0396, 0.6739], ["O", 0.3293, 0.826, 0.9134], ["O", 0.6365, 0.1592, 0.7], ["O", 0.8219, 0.1332, 0.9626], ["O", 0.9782, 0.3793, 0.8715], ["O", 0.7002, 0.536, 0.916], ["O", 0.7953, 0.3278, 0.9167], ["Al", 0.0044, 0.1841, 0.6654], ["O", 0.8878, 0.2393, 0.742], ["O", 0.5068, 0.6779, 0.9192], ["Ti", 0.8798, 0.6721, 0.816], ["O", 0.8459, 0.8368, 0.9225], ["Al", 0.1516, 0.9982, 0.6714], ["O", 0.1717, 0.3269, 0.6448], ["Al", 0.3191, 0.3149, 0.6679], ["O", 0.2779, 0.5408, 0.8593], ["O", 0.3099, 0.1689, 0.6459], ["O", 0.1111, 0.6369, 0.7068], ["O", 0.1652, 0.9772, 0.9131], ["Al", 0.7181, 0.2191, 0.7365], ["O", 0.8879, 0.8269, 0.7988], ["Al", 0.8551, 0.0011, 0.9403], ["O", 0.5675, 0.0755, 0.7561], ["O", 0.3274, 0.9385, 0.7958], ["O", 0.6746, 0.3544, 0.7398], ["O", 0.3238, 0.1706, 0.9646], ["Ti", 0.8407, 0.8742, 0.7131], ["O", 0.8529, 0.5292, 0.6932], ["Al", 0.7492, 0.1551, 0.8136], ["O", 0.9918, 0.8565, 0.6956], ["Ti", 0.8333, 0.1989, 0.8852], ["Ti", 0.2762, 0.2654, 0.7797], ["O", 0.1999, 0.3659, 0.9641], ["O", 0.276, 0.4076, 0.8018], ["O", 0.3412, 0.025, 0.8589], ["Al", 0.7045, 0.5141, 0.7567], ["O", 0.7962, 0.6468, 0.6453], ["O", 0.4756, 0.4919, 0.6473], ["O", 0.6407, 0.8219, 0.7434], ["Al", 0.2511, 0.9036, 0.8903], ["O", 0.5324, 0.5063, 0.7557], ["O", 0.3505, 0.6723, 0.6455], ["Ti", 0.5418, 0.6346, 0.7297], ["O", 0.6334, 0.0364, 0.909], ["O", 0.9095, 0.2904, 0.7997], ["O", 0.5366, 0.8652, 0.6913], ["Al", 0.2459, 0.6302, 0.7294], ["O", 0.6627, 0.8382, 0.8762], ["Al", 0.6755, 0.6828, 0.9375], ["O", 0.3111, 0.6638, 0.9642], ["O", 0.2944, 0.6923, 0.8111], ["Ti", 0.6175, 0.1642, 0.9353], ["O", 0.8302, 0.6634, 0.9637], ["Ti", 0.5184, 0.8371, 0.8977], ["Ti", 0.6905, 0.5043, 0.6717], ["Al", 0.5524, 0.9029, 0.7641], ["O", 0.9101, 0.1222, 0.908], ["O", 0.0028, 0.5016, 0.6455], ["O", 0.8498, 0.0363, 0.6936], ["O", 0.7804, 0.5285, 0.7913], ["Ti", 0.3078, 0.1743, 0.9256], ["O", 0.4046, 0.2319, 0.8069], ["Ti", 0.4833, 0.2152, 0.843], ["O", 0.46, 0.8573, 0.8554], ["O", 0.472, 0.3501, 0.6932], ["O", 0.6676, 0.3051, 0.8639], ["O", 0.6645, 0.3596, 0.6463], ["Al", 0.0246, 0.3532, 0.77], ["O", 0.4835, 0.3773, 0.859], ["Al", 0.3499, 0.5638, 0.823], ["O", 0.6864, 0.3414, 0.9639], ["Ti", 0.8415, 0.4998, 0.9357], ["O", 0.0787, 0.7252, 0.8112], ["O", 0.0099, 0.3261, 0.6916], ["O", 0.0119, 0.0259, 0.646], ["O", 0.1603, 0.8666, 0.6473], ["O", 0.0031, 0.9952, 0.9628], ["Al", 0.1804, 0.6855, 0.9405], ["O", 0.0848, 0.8092, 0.7531], ["Al", 0.0063, 0.838, 0.937], ["O", 0.532, 0.0207, 0.645], ["Al", 0.015, 0.9263, 0.7711], ["O", 0.6509, 0.9632, 0.7991], ["O", 0.1195, 0.5478, 0.761], ["O", 0.3214, 0.3474, 0.9154], ["Al", 0.4582, 0.1234, 0.7829], ["O", 0.368, 0.5897, 0.7103], ["Ti", 0.5011, 0.7085, 0.67], ["O", 0.3827, 0.184, 0.7524], ["O", 0.0089, 0.67, 0.9203], ["Al", 0.9937, 0.4813, 0.6833], ["Al", 0.9816, 0.7042, 0.717], ["O", 0.3052, 0.0493, 0.6972], ["O", 0.5388, 0.6842, 0.8232], ["Ti", 0.6244, 0.8615, 0.8377], ["Ti", 0.2955, 0.8378, 0.8334], ["O", 0.7929, 0.6167, 0.8527], ["O", 0.3636, 0.7799, 0.7529], ["O", 0.8165, 0.6815, 0.736], ["O", 0.1348, 0.0911, 0.7878], ["O", 0.9554, 0.9988, 0.7414], ["Ti", 0.3286, 0.4972, 0.9361], ["O", 0.6519, 0.8308, 0.6447], ["O", 0.0017, 0.522, 0.9636], ["O", 0.1496, 0.8218, 0.9633], ["O", 0.1459, 0.1845, 0.6909], ["O", 0.4746, 0.1821, 0.9157], ["Ti", 0.4546, 0.1902, 0.7144], ["Ti", 0.1389, 0.5476, 0.8778], ["O", 0.1671, 0.7439, 0.8659], ["O", 0.7675, 0.0946, 0.8494], ["O", 0.5107, 0.5349, 0.9627], ["O", 0.6928, 0.8398, 0.9628], ["Ti", 0.6633, 0.4666, 0.8749], ["Al", 0.0188, 0.2005, 0.7219], ["O", 0.8375, 0.1597, 0.6456], ["O", 0.5128, 0.0323, 0.9641], ["O", 0.1451, 0.3015, 0.7511]]}, "structure_after_r2scan": {"lattice_angstrom": [[9.228, 5.328, 0.0], [-9.228, 5.328, 0.0], [0.0, 0.0, 44.98]], "sites_fractional": [["Si", 0.0008, 0.4992, 0.61], ["Si", 0.1642, 0.8362, 0.6119], ["Si", 0.9999, 0.9993, 0.6091], ["Si", 0.1676, 0.3313, 0.6081], ["Si", 0.3329, 0.6665, 0.6091], ["Si", 0.3295, 0.164, 0.6092], ["Si", 0.4938, 0.4962, 0.6098], ["Si", 0.6644, 0.8319, 0.6082], ["Si", 0.5012, 0.0007, 0.6087], ["Si", 0.6658, 0.3357, 0.6094], ["Si", 0.8291, 0.6631, 0.6089], ["Si", 0.8328, 0.1644, 0.6089], ["C", 0.1665, 0.669, 0.5969], ["C", 0.3332, 0.9994, 0.5962], ["C", 0.1652, 0.1644, 0.5941], ["C", 0.3315, 0.4995, 0.595], ["C", 0.4989, 0.8333, 0.5948], ["C", 0.4974, 0.3321, 0.5958], ["C", 0.662, 0.6635, 0.5957], ["C", 0.8322, 0.998, 0.5953], ["C", 0.6679, 0.169, 0.5959], ["C", 0.8337, 0.4993, 0.5954], ["C", 0.9965, 0.8311, 0.596], ["C", 0.9996, 0.3315, 0.5957], ["Si", 0.1667, 0.6676, 0.5541], ["Si", 0.3331, 0.9996, 0.5538], ["Si", 0.1663, 0.166, 0.5529], ["Si", 0.3331, 0.4998, 0.5532], ["Si", 0.4994, 0.8332, 0.5531], ["Si", 0.4993, 0.3331, 0.5535], ["Si", 0.6655, 0.6657, 0.5534], ["Si", 0.8333, 0.9995, 0.5532], ["Si", 0.6672, 0.1675, 0.5535], ["Si", 0.8335, 0.4999, 0.5535], ["Si", 0.9994, 0.8328, 0.5538], ["Si", 0.9998, 0.3328, 0.5535], ["C", 0.1667, 0.5, 0.5394], ["C", 0.3333, 0.8333, 0.5394], ["C", 0.1667, 1.0, 0.5394], ["C", 0.3333, 0.3333, 0.5394], ["C", 0.5, 0.6667, 0.5394], ["C", 0.5, 0.1667, 0.5394], ["C", 0.6667, 0.5, 0.5394], ["C", 0.8333, 0.8333, 0.5394], ["C", 0.6667, 1.0, 0.5394], ["C", 0.8333, 0.3333, 0.5394], ["C", 0.0, 0.6667, 0.5394], ["C", 0.0, 0.1667, 0.5394], ["Si", 0.1667, 0.5, 0.4973], ["Si", 0.3333, 0.8333, 0.4973], ["Si", 0.1667, 1.0, 0.4973], ["Si", 0.3333, 0.3333, 0.4973], ["Si", 0.5, 0.6667, 0.4973], ["Si", 0.5, 0.1667, 0.4973], ["Si", 0.6667, 0.5, 0.4973], ["Si", 0.8333, 0.8333, 0.4973], ["Si", 0.6667, 1.0, 0.4973], ["Si", 0.8333, 0.3333, 0.4973], ["Si", 0.0, 0.6667, 0.4973], ["Si", 0.0, 0.1667, 0.4973], ["C", 0.1667, 0.6667, 0.4833], ["C", 0.3333, 0.0, 0.4833], ["C", 0.1667, 0.1667, 0.4833], ["C", 0.3333, 0.5, 0.4833], ["C", 0.5, 0.8333, 0.4833], ["C", 0.5, 0.3333, 0.4833], ["C", 0.6667, 0.6667, 0.4833], ["C", 0.8333, 0.0, 0.4833], ["C", 0.6667, 0.1667, 0.4833], ["C", 0.8333, 0.5, 0.4833], ["C", 0.0, 0.8333, 0.4833], ["C", 0.0, 0.3333, 0.4833], ["Si", 0.1667, 0.6667, 0.4413], ["Si", 0.3333, 0.0, 0.4413], ["Si", 0.1667, 0.1667, 0.4413], ["Si", 0.3333, 0.5, 0.4413], ["Si", 0.5, 0.8333, 0.4413], ["Si", 0.5, 0.3333, 0.4413], ["Si", 0.6667, 0.6667, 0.4413], ["Si", 0.8333, 0.0, 0.4413], ["Si", 0.6667, 0.1667, 0.4413], ["Si", 0.8333, 0.5, 0.4413], ["Si", 0.0, 0.8333, 0.4413], ["Si", 0.0, 0.3333, 0.4413], ["C", 1.0, 0.5, 0.4275], ["C", 0.1667, 0.8333, 0.4275], ["C", 0.0, 0.0, 0.4275], ["C", 0.1667, 0.3333, 0.4275], ["C", 0.3333, 0.6667, 0.4275], ["C", 0.3333, 0.1667, 0.4275], ["C", 0.5, 0.5, 0.4275], ["C", 0.6667, 0.8333, 0.4275], ["C", 0.5, 1.0, 0.4275], ["C", 0.6667, 0.3333, 0.4275], ["C", 0.8333, 0.6667, 0.4275], ["C", 0.8333, 0.1667, 0.4275], ["Si", 1.0, 0.5, 0.3853], ["Si", 0.1667, 0.8333, 0.3853], ["Si", 0.0, 0.0, 0.3853], ["Si", 0.1667, 0.3333, 0.3853], ["Si", 0.3333, 0.6667, 0.3853], ["Si", 0.3333, 0.1667, 0.3853], ["Si", 0.5, 0.5, 0.3853], ["Si", 0.6667, 0.8333, 0.3853], ["Si", 0.5, 1.0, 0.3853], ["Si", 0.6667, 0.3333, 0.3853], ["Si", 0.8333, 0.6667, 0.3853], ["Si", 0.8333, 0.1667, 0.3853], ["C", 0.1667, 0.6667, 0.3713], ["C", 0.3333, 0.0, 0.3713], ["C", 0.1667, 0.1667, 0.3713], ["C", 0.3333, 0.5, 0.3713], ["C", 0.5, 0.8333, 0.3713], ["C", 0.5, 0.3333, 0.3713], ["C", 0.6667, 0.6667, 0.3713], ["C", 0.8333, 0.0, 0.3713], ["C", 0.6667, 0.1667, 0.3713], ["C", 0.8333, 0.5, 0.3713], ["C", 0.0, 0.8333, 0.3713], ["C", 0.0, 0.3333, 0.3713], ["H", 0.1667, 0.6667, 0.3475], ["H", 0.3333, 0.0, 0.3475], ["H", 0.1667, 0.1667, 0.3475], ["H", 0.3333, 0.5, 0.3475], ["H", 0.5, 0.8333, 0.3475], ["H", 0.5, 0.3333, 0.3475], ["H", 0.6667, 0.6667, 0.3475], ["H", 0.8333, 0.0, 0.3475], ["H", 0.6667, 0.1667, 0.3475], ["H", 0.8333, 0.5, 0.3475], ["H", 0.0, 0.8333, 0.3475], ["H", 0.0, 0.3333, 0.3475], ["Si", 0.0013, 0.5017, 0.0], ["Si", 0.1646, 0.8314, 0.0], ["Si", 0.002, 0.9998, 0.9997], ["Si", 0.1714, 0.3373, 0.0], ["Si", 0.3309, 0.6659, 0.0001], ["Si", 0.3325, 0.1665, 0.0005], ["Si", 0.5019, 0.5043, 0.9995], ["Si", 0.6706, 0.834, 0.9991], ["Si", 0.5014, 0.0033, 0.0004], ["Si", 0.6713, 0.3334, 0.0007], ["Si", 0.8321, 0.6644, 0.001], ["Si", 0.8308, 0.1606, 0.9982], ["C", 0.1668, 0.6674, 0.0146], ["C", 0.3322, 0.9992, 0.0137], ["C", 0.1669, 0.1676, 0.0138], ["C", 0.3361, 0.5026, 0.0145], ["C", 0.5016, 0.8342, 0.0124], ["C", 0.5019, 0.3348, 0.0126], ["C", 0.6676, 0.6675, 0.0142], ["C", 0.8355, 0.9995, 0.0137], ["C", 0.669, 0.1666, 0.0144], ["C", 0.8349, 0.5002, 0.0146], ["C", 0.9998, 0.833, 0.0139], ["C", 0.9992, 0.3318, 0.0121], ["Si", 0.1665, 0.6667, 0.0561], ["Si", 0.3329, 0.9995, 0.0558], ["Si", 0.1663, 0.1667, 0.0558], ["Si", 0.334, 0.5006, 0.056], ["Si", 0.5005, 0.8334, 0.0553], ["Si", 0.5003, 0.3337, 0.0555], ["Si", 0.6666, 0.6669, 0.056], ["Si", 0.8337, 1.0, 0.0556], ["Si", 0.6675, 0.1666, 0.056], ["Si", 0.8337, 0.5, 0.0562], ["Si", 0.9998, 0.8332, 0.0559], ["Si", 0.9994, 0.3326, 0.0552], ["C", 0.1667, 0.5, 0.0699], ["C", 0.3333, 0.8333, 0.0699], ["C", 0.1667, 1.0, 0.0699], ["C", 0.3333, 0.3333, 0.0699], ["C", 0.5, 0.6667, 0.0699], ["C", 0.5, 0.1667, 0.0699], ["C", 0.6667, 0.5, 0.0699], ["C", 0.8333, 0.8333, 0.0699], ["C", 0.6667, 1.0, 0.0699], ["C", 0.8333, 0.3333, 0.0699], ["C", 0.0, 0.6667, 0.0699], ["C", 0.0, 0.1667, 0.0699], ["Si", 0.1667, 0.5, 0.112], ["Si", 0.3333, 0.8333, 0.112], ["Si", 0.1667, 1.0, 0.112], ["Si", 0.3333, 0.3333, 0.112], ["Si", 0.5, 0.6667, 0.112], ["Si", 0.5, 0.1667, 0.112], ["Si", 0.6667, 0.5, 0.112], ["Si", 0.8333, 0.8333, 0.112], ["Si", 0.6667, 1.0, 0.112], ["Si", 0.8333, 0.3333, 0.112], ["Si", 0.0, 0.6667, 0.112], ["Si", 0.0, 0.1667, 0.112], ["C", 0.1667, 0.6667, 0.126], ["C", 0.3333, 0.0, 0.126], ["C", 0.1667, 0.1667, 0.126], ["C", 0.3333, 0.5, 0.126], ["C", 0.5, 0.8333, 0.126], ["C", 0.5, 0.3333, 0.126], ["C", 0.6667, 0.6667, 0.126], ["C", 0.8333, 0.0, 0.126], ["C", 0.6667, 0.1667, 0.126], ["C", 0.8333, 0.5, 0.126], ["C", 0.0, 0.8333, 0.126], ["C", 0.0, 0.3333, 0.126], ["Si", 0.1667, 0.6667, 0.1679], ["Si", 0.3333, 0.0, 0.1679], ["Si", 0.1667, 0.1667, 0.1679], ["Si", 0.3333, 0.5, 0.1679], ["Si", 0.5, 0.8333, 0.1679], ["Si", 0.5, 0.3333, 0.1679], ["Si", 0.6667, 0.6667, 0.1679], ["Si", 0.8333, 0.0, 0.1679], ["Si", 0.6667, 0.1667, 0.1679], ["Si", 0.8333, 0.5, 0.1679], ["Si", 0.0, 0.8333, 0.1679], ["Si", 0.0, 0.3333, 0.1679], ["C", 1.0, 0.5, 0.1818], ["C", 0.1667, 0.8333, 0.1818], ["C", 0.0, 0.0, 0.1818], ["C", 0.1667, 0.3333, 0.1818], ["C", 0.3333, 0.6667, 0.1818], ["C", 0.3333, 0.1667, 0.1818], ["C", 0.5, 0.5, 0.1818], ["C", 0.6667, 0.8333, 0.1818], ["C", 0.5, 1.0, 0.1818], ["C", 0.6667, 0.3333, 0.1818], ["C", 0.8333, 0.6667, 0.1818], ["C", 0.8333, 0.1667, 0.1818], ["Si", 1.0, 0.5, 0.2239], ["Si", 0.1667, 0.8333, 0.2239], ["Si", 0.0, 0.0, 0.2239], ["Si", 0.1667, 0.3333, 0.2239], ["Si", 0.3333, 0.6667, 0.2239], ["Si", 0.3333, 0.1667, 0.2239], ["Si", 0.5, 0.5, 0.2239], ["Si", 0.6667, 0.8333, 0.2239], ["Si", 0.5, 1.0, 0.2239], ["Si", 0.6667, 0.3333, 0.2239], ["Si", 0.8333, 0.6667, 0.2239], ["Si", 0.8333, 0.1667, 0.2239], ["C", 0.1667, 0.6667, 0.2379], ["C", 0.3333, 0.0, 0.2379], ["C", 0.1667, 0.1667, 0.2379], ["C", 0.3333, 0.5, 0.2379], ["C", 0.5, 0.8333, 0.2379], ["C", 0.5, 0.3333, 0.2379], ["C", 0.6667, 0.6667, 0.2379], ["C", 0.8333, 0.0, 0.2379], ["C", 0.6667, 0.1667, 0.2379], ["C", 0.8333, 0.5, 0.2379], ["C", 0.0, 0.8333, 0.2379], ["C", 0.0, 0.3333, 0.2379], ["H", 0.1667, 0.6667, 0.2617], ["H", 0.3333, 0.0, 0.2617], ["H", 0.1667, 0.1667, 0.2617], ["H", 0.3333, 0.5, 0.2617], ["H", 0.5, 0.8333, 0.2617], ["H", 0.5, 0.3333, 0.2617], ["H", 0.6667, 0.6667, 0.2617], ["H", 0.8333, 0.0, 0.2617], ["H", 0.6667, 0.1667, 0.2617], ["H", 0.8333, 0.5, 0.2617], ["H", 0.0, 0.8333, 0.2617], ["H", 0.0, 0.3333, 0.2617], ["Ti", 0.1828, 0.7026, 0.7781], ["O", 0.6487, 0.6519, 0.6924], ["O", 0.1835, 0.5234, 0.9172], ["O", 0.589, 0.1327, 0.8116], ["Ti", 0.6536, 0.02, 0.6722], ["O", 0.3256, 0.8089, 0.9138], ["O", 0.6323, 0.1363, 0.6995], ["O", 0.8105, 0.129, 0.9619], ["O", 0.9675, 0.3481, 0.8697], ["O", 0.6976, 0.5242, 0.9167], ["O", 0.7884, 0.337, 0.9135], ["Al", 0.0075, 0.173, 0.6644], ["O", 0.8863, 0.22, 0.7409], ["O", 0.5021, 0.6639, 0.9199], ["Ti", 0.8753, 0.613, 0.8188], ["O", 0.8459, 0.8271, 0.9228], ["Al", 0.1475, 0.9846, 0.6719], ["O", 0.1732, 0.3192, 0.6447], ["Al", 0.321, 0.3054, 0.6679], ["O", 0.2669, 0.4985, 0.8592], ["O", 0.314, 0.1642, 0.6455], ["O", 0.1108, 0.6166, 0.7075], ["O", 0.1705, 0.9688, 0.912], ["Al", 0.7116, 0.1872, 0.7362], ["O", 0.885, 0.7741, 0.8045], ["Al", 0.8494, 0.9898, 0.9404], ["O", 0.5668, 0.0397, 0.7561], ["O", 0.3188, 0.8982, 0.7959], ["O", 0.6638, 0.3194, 0.7397], ["O", 0.3212, 0.1607, 0.9641], ["Ti", 0.8374, 0.8532, 0.7148], ["O", 0.8535, 0.512, 0.6926], ["Al", 0.7431, 0.1087, 0.812], ["O", 0.993, 0.8383, 0.6974], ["Ti", 0.8178, 0.168, 0.8814], ["Ti", 0.2665, 0.2186, 0.7812], ["O", 0.1972, 0.3565, 0.9643], ["O", 0.2702, 0.3669, 0.8022], ["O", 0.3347, 0.9845, 0.8584], ["Al", 0.6994, 0.4793, 0.7574], ["O", 0.8036, 0.6428, 0.6452], ["O", 0.4776, 0.4864, 0.6474], ["O", 0.6307, 0.7831, 0.7426], ["Al", 0.2371, 0.872, 0.8902], ["O", 0.5297, 0.4755, 0.7564], ["O", 0.3537, 0.667, 0.6455], ["Ti", 0.5424, 0.5975, 0.7285], ["O", 0.6268, 0.0205, 0.9094], ["O", 0.9053, 0.2454, 0.7992], ["O", 0.5385, 0.8483, 0.692], ["Al", 0.2443, 0.5999, 0.7285], ["O", 0.6593, 0.8154, 0.8778], ["Al", 0.6751, 0.672, 0.9379], ["O", 0.3081, 0.6538, 0.9641], ["O", 0.2989, 0.6574, 0.8106], ["Ti", 0.629, 0.1556, 0.9369], ["O", 0.8227, 0.6536, 0.9641], ["Ti", 0.5138, 0.8203, 0.8985], ["Ti", 0.6977, 0.5001, 0.6711], ["Al", 0.5464, 0.8649, 0.7638], ["O", 0.8965, 0.1044, 0.9077], ["O", 0.0053, 0.494, 0.6453], ["O", 0.866, 0.0278, 0.6966], ["O", 0.7751, 0.4822, 0.7917], ["Ti", 0.317, 0.1661, 0.925], ["O", 0.3991, 0.1908, 0.8074], ["Ti", 0.484, 0.1691, 0.8431], ["O", 0.4542, 0.8205, 0.8557], ["O", 0.4696, 0.3394, 0.6944], ["O", 0.6602, 0.2265, 0.8653], ["O", 0.6638, 0.3522, 0.646], ["Al", 0.0222, 0.3157, 0.7701], ["O", 0.4988, 0.3291, 0.8621], ["Al", 0.3459, 0.524, 0.8236], ["O", 0.6944, 0.3348, 0.9643], ["Ti", 0.8403, 0.5001, 0.9367], ["O", 0.0738, 0.6709, 0.8119], ["O", 0.0154, 0.3163, 0.6909], ["O", 0.0108, 0.0156, 0.6458], ["O", 0.1588, 0.8587, 0.6471], ["O", 0.0003, 0.9913, 0.9627], ["Al", 0.175, 0.6725, 0.9411], ["O", 0.074, 0.7684, 0.7553], ["Al", 0.0116, 0.8375, 0.9368], ["O", 0.5269, 0.0094, 0.645], ["Al", 0.0011, 0.876, 0.7753], ["O", 0.6409, 0.9165, 0.7989], ["O", 0.1218, 0.5102, 0.7603], ["O", 0.3214, 0.3344, 0.9157], ["Al", 0.4519, 0.084, 0.7826], ["O", 0.3693, 0.5638, 0.709], ["Ti", 0.5015, 0.694, 0.6697], ["O", 0.3774, 0.1494, 0.7527], ["O", 0.0122, 0.6701, 0.9205], ["Al", 0.9949, 0.4685, 0.6827], ["Al", 0.9788, 0.6818, 0.7182], ["O", 0.3062, 0.0377, 0.6964], ["O", 0.5351, 0.6389, 0.8262], ["Ti", 0.6191, 0.8202, 0.8389], ["Ti", 0.2897, 0.7973, 0.8337], ["O", 0.7996, 0.5375, 0.8561], ["O", 0.3583, 0.7462, 0.7527], ["O", 0.8063, 0.6427, 0.7363], ["O", 0.1261, 0.045, 0.7899], ["O", 0.9287, 0.9387, 0.7471], ["Ti", 0.3263, 0.4845, 0.9369], ["O", 0.6542, 0.8297, 0.6451], ["O", 0.0041, 0.52, 0.9635], ["O", 0.1488, 0.818, 0.9634], ["O", 0.1484, 0.1709, 0.6901], ["O", 0.4921, 0.187, 0.9167], ["Ti", 0.4545, 0.1764, 0.7141], ["Ti", 0.1316, 0.5119, 0.8777], ["O", 0.1618, 0.7085, 0.8664], ["O", 0.7667, 0.0519, 0.8476], ["O", 0.5082, 0.527, 0.9629], ["O", 0.6911, 0.8343, 0.9625], ["Ti", 0.6723, 0.3982, 0.8808], ["Al", 0.0175, 0.1898, 0.7194], ["O", 0.8372, 0.1487, 0.6461], ["O", 0.5103, 0.0276, 0.9643], ["O", 0.1344, 0.2559, 0.7511]]}, "definitions": "The barrier for holes is the channel's valence edge less the insulator's, and that for electrons is the insulator's conduction edge less the channel's. By our own rule, the glass's valence edge passes over one filled level for every 20 anions, which in oxides usually puts it 0.2 to 0.7 eV under the highest, and with nitrogen can put it further. Its conduction edge passes over up to as many empty levels that are spread over fewer than ten atoms.", "run_times": ["r²SCAN and HSE06 on the channel's crystal (8 atoms): 8 s on 16 vCPUs (Intel Xeon).", "melt, quench and vibrations of the glass with PET-MAD, 6 runs (110 atoms): 818 to 1,363 s each on 4 vCPUs (Intel Xeon).", "r²SCAN relaxation of the glass in the DFT code, 6 runs (110 atoms): 114 to 442 s each on 16 vCPUs (AMD EPYC, Intel Xeon).", "levels of the glass in the DFT code, once with HSE06 and twice with dielectric-dependent PBE0, 6 runs (110 atoms): 258 to 387 s each on 16 vCPUs (AMD EPYC, Intel Xeon).", "melt and quench of the insulator on the channel with PET-MAD, 10 runs (290 atoms): 735 to 1,549 s each on 16 vCPUs (AMD EPYC, Intel Xeon).", "r²SCAN relaxation of the stack in the DFT code, 10 runs (386 atoms): 196 to 386 s each on 16 vCPUs (AMD EPYC)."]}